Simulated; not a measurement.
{"material": "amorphous SiO₂/largely crystalline HfO₂ with an oxide layer of 50% Ce and 50% Sr", "family": "dipole layers between amorphous silica and largely crystalline hafnia", "design": {"dopant": "Sr", "codopant": "Ce", "share": 50}, "added_cations_1e14_per_cm2": {"Ce": 3.63, "Sr": 3.63}, "method": "Learned potentials made this structure. NEP89 quenched the two films, and PET-MAD relaxed them, and then, with every mass set to 25 u, melted the middle of the stack at 5000 K, held it at 3200 K for 4.5 ps, cooled it to 1400 K in 9 ps and then to 100 K, and relaxed it. r²SCAN at 500 eV (PAW, Γ point, dipole correction) then relaxed it for up to 12 steps, towards 0.12 eV/Å. Atoms tagged 0 stayed where the potentials put them, and those tagged 2 moved as one body. The undoped stacks' and crystalline oxides' values were calculated beforehand in the DFT code, with the same PAW files. A threshold shift is the vacuum step of a blank, which is the same stack with a layer of HfO₂, less this stack's.", "check_against_measurements": "This method missed its check: for six elements, differences between mean shifts were 0.32 V off, where 0.25 was allowed and predicting no change gives 0.44. That supports a large change's direction, and not its size. The other quantities are unchecked. No measured shift was compared for Ce. Measured with Sr alone, in other stacks: the most negative of five caps of unknown dose (Kirsch et al., Applied Physics Letters, 2008), whose shifts were 0.25 to 0.6 V in size (Sivasubramani et al., VLSI Symposium 2007).", "limits": "There is no silicon channel, gate metal or fixed charge, and the layer was put at the interface by hand. The potentials have no explicit long-range electrostatics. PET-MAD's energies favour large dipoles more than r²SCAN's do, so it probably exaggerates differences between layers. The slab's free faces can set its gap. The melt's height is fixed by an assumed volume for each oxide, which the added thickness mostly repeats.", "note": "This is one small glass. Its step scatters from glass to glass by 0.6 to 1.2 V, depending on the layer, so only the mean of many is a prediction. A state's shares are as the DFT code divides it among the atoms, and another division would give other shares.", "zero_of_the_shifts": "The blank only adds HfO₂ to HfO₂, which should shift nothing, yet its vacuum step lies 0.26 ± 0.05 V from that of the stack with no layer, for an unknown cause. So the zero of these shifts is unsure by about that much, and those from the blank were mostly more negative than the measured ones.", "threshold_shift_of_all_cells_V": {"mean": -0.709, "standard_error": 0.071, "cells": 123, "mean_from_the_stack_with_no_layer": -0.44}, "r2SCAN": {"vacuum_step_hafnia_less_silica_eV": -0.792, "slab_gap_eV": 1.819, "highest_filled_state_shares": {"Si": 0.0, "O": 0.95, "Hf": 0.04, "Sr": 0.0, "Ce": 0.0}, "lowest_empty_state_shares": {"Si": 0.0, "O": 0.04, "Hf": 0.0, "Sr": 0.0, "Ce": 0.95}, "threshold_shift_V": -1.3, "largest_force_left_eV_per_angstrom": 0.32, "dopants": {"Ce": {"effective_coordination_number": 4.77, "oxygen_bond_angstrom": 2.203, "share_of_its_oxygens_on_Si": 0.38, "share_of_its_oxygens_on_Hf": 0.44}, "Sr": {"effective_coordination_number": 5.55, "oxygen_bond_angstrom": 2.579, "share_of_its_oxygens_on_Si": 0.5, "share_of_its_oxygens_on_Hf": 0.71}}, "Si_O_Si_bridges": 39, "oxygens_on_one_Si": 18, "O_O_bonds": 0}, "structure_from_the_learned_potentials": {"cell_angstrom": [10.5, 10.5, 29.0], "elements": "Si O Si Si Si O O O O Si O O Si O O O O O Si O O Si O O Si Si O Si O Si O O O O Si O O Si O Si O O O Si Si O Si Si Si O Si O O O Si O O O O O O O O Si O O O O O Si O O O Hf Hf Hf Hf Hf Hf O Hf O Hf O O O O O Hf Hf O O O O Hf O O O Hf O O O O O Hf O O O O Hf Hf Hf Hf O O O O O O O O Hf O Hf O O O Hf O O O O Hf O O O O Hf O Hf O O Hf O Sr Sr O O Sr Sr Ce O O Ce O O O Ce O Ce O O O O", "tags": "11110110001110111110001100100110001001000111100100111100011001000011011112122121111121212221122221111212121121221211221111211221112211222222122211111111111111111111", "positions_angstrom": [[9.33, 8.094, 11.292], [1.998, 7.571, 10.815], [4.459, 7.979, 9.551], [1.067, 7.139, 9.548], [8.864, 7.868, 6.193], [2.792, 7.59, 16.032], [10.1, 7.647, 9.913], [5.533, 2.681, 6.531], [7.373, 4.471, 5.891], [2.384, 2.802, 8.746], [4.507, 7.673, 11.158], [9.267, 4.158, 10.113], [4.625, 4.447, 11.491], [10.433, 10.126, 8.422], [3.643, 9.359, 9.32], [8.866, 1.14, 9.69], [7.878, 8.432, 10.452], [3.012, 1.481, 9.492], [7.468, 7.576, 9.107], [9.747, 3.645, 5.242], [7.304, 3.575, 8.335], [9.928, 2.061, 5.622], [5.93, 8.06, 8.92], [0.606, 3.924, 11.919], [4.35, 5.27, 8.651], [6.373, 3.944, 7.041], [9.288, 6.974, 12.4], [0.784, 9.171, 7.409], [3.167, 4.187, 8.531], [1.979, 7.765, 14.635], [8.995, 1.427, 12.651], [6.188, 0.344, 5.512], [8.029, 0.079, 7.357], [1.421, 7.861, 8.095], [0.369, 4.259, 10.4], [2.064, 2.247, 7.283], [4.922, 0.519, 7.864], [4.466, 1.328, 12.026], [10.311, 8.581, 6.272], [8.949, 4.845, 6.023], [3.718, 6.763, 8.73], [3.527, 3.154, 17.056], [2.957, 2.497, 14.533], [8.418, 4.655, 8.857], [4.189, 0.375, 9.274], [1.906, 10.106, 6.726], [2.13, 1.106, 6.15], [0.156, 2.282, 16.659], [5.07, 1.144, 6.364], [5.334, 5.141, 7.382], [3.147, 7.004, 11.81], [1.014, 5.524, 9.599], [5.089, 0.641, 10.599], [7.628, 5.986, 9.338], [7.746, 10.481, 5.752], [3.649, 1.097, 5.566], [9.071, 6.394, 5.518], [5.126, 4.808, 9.985], [4.192, 2.888, 11.653], [9.815, 1.931, 7.251], [0.899, 1.515, 5.151], [9.804, 9.585, 11.744], [9.45, 4.824, 7.58], [9.256, 0.728, 8.19], [8.181, 7.773, 7.678], [7.981, 8.925, 5.312], [3.314, 5.392, 11.76], [0.335, 1.663, 18.185], [8.751, 1.072, 5.034], [3.764, 3.481, 15.501], [5.738, 0.97, 12.938], [1.025, 2.978, 9.577], [7.972, 3.802, 19.295], [7.16, 9.253, 23.536], [3.624, 5.564, 19.887], [8.91, 6.669, 22.438], [5.408, 1.418, 22.435], [4.047, 2.765, 18.901], [5.408, 6.667, 22.439], [6.069, 2.266, 17.771], [7.073, 5.575, 19.734], [0.815, 1.218, 15.588], [7.188, 1.937, 19.56], [9.546, 9.129, 19.297], [1.907, 0.048, 23.906], [3.269, 6.009, 17.978], [0.163, 5.261, 21.958], [0.462, 6.315, 18.036], [0.159, 9.256, 23.537], [1.908, 6.668, 22.442], [0.155, 0.01, 21.953], [3.326, 5.018, 15.27], [9.108, 8.832, 16.457], [3.657, 0.005, 21.951], [0.159, 4.004, 23.539], [7.16, 2.53, 22.147], [1.906, 2.854, 23.963], [5.354, 6.612, 20.357], [7.134, 2.667, 15.999], [4.634, 9.09, 18.66], [9.032, 6.432, 20.278], [8.91, 8.105, 23.964], [9.037, 1.422, 20.31], [5.408, 0.046, 23.908], [7.993, 8.816, 17.927], [0.16, 7.786, 22.147], [5.422, 7.466, 14.741], [1.583, 9.179, 19.519], [8.907, 0.047, 23.912], [2.533, 0.594, 14.673], [8.91, 1.418, 22.437], [3.659, 9.254, 23.536], [0.176, 0.325, 19.692], [1.908, 8.108, 23.966], [5.339, 1.559, 20.285], [2.899, 7.483, 13.311], [7.161, 0.004, 21.952], [3.658, 7.78, 22.15], [1.9, 6.602, 20.38], [6.277, 9.01, 16.634], [0.728, 3.829, 16.573], [3.335, 10.063, 19.852], [0.158, 2.538, 22.144], [5.41, 0.203, 17.391], [0.89, 6.558, 14.896], [7.16, 7.78, 22.148], [8.906, 5.296, 23.909], [1.781, 5.665, 16.572], [7.192, 0.143, 18.532], [3.653, 0.832, 18.34], [5.409, 2.854, 23.961], [3.655, 5.253, 21.956], [0.23, 7.446, 19.582], [1.94, 1.126, 20.353], [7.156, 5.254, 21.953], [3.658, 2.531, 22.148], [5.407, 5.295, 23.911], [3.657, 4.002, 23.539], [8.91, 2.855, 23.965], [1.906, 1.42, 22.433], [2.588, 3.843, 19.671], [5.409, 8.105, 23.962], [7.159, 4.002, 23.537], [1.908, 5.297, 23.918], [9.895, 5.043, 13.625], [0.046, 3.955, 19.689], [5.834, 4.806, 12.452], [3.095, 0.617, 12.607], [0.644, 1.155, 11.293], [9.58, 10.029, 14.553], [7.785, 0.408, 11.554], [7.179, 7.02, 18.359], [6.67, 0.796, 15.629], [6.089, 5.421, 14.465], [5.89, 5.538, 16.583], [9.046, 2.252, 16.401], [5.349, 3.315, 15.118], [4.915, 7.267, 17.079], [1.464, 9.294, 14.423], [5.843, 9.58, 14.338], [7.824, 4.231, 14.849], [7.525, 9.444, 13.271], [5.282, 4.291, 19.456], [4.08, 10.456, 15.692]]}, "structure_after_r2SCAN": {"cell_angstrom": [10.5, 10.5, 29.0], "elements": "Si O Si Si Si O O O O Si O O Si O O O O O Si O O Si O O Si Si O Si O Si O O O O Si O O Si O Si O O O Si Si O Si Si Si O Si O O O Si O O O O O O O O Si O O O O O Si O O O Hf Hf Hf Hf Hf Hf O Hf O Hf O O O O O Hf Hf O O O O Hf O O O Hf O O O O O Hf O O O O Hf Hf Hf Hf O O O O O O O O Hf O Hf O O O Hf O O O O Hf O O O O Hf O Hf O O Hf O Sr Sr O O Sr Sr Ce O O Ce O O O Ce O Ce O O O O", "tags": "11110110001110111110001100100110001001000111100100111100011001000011011112122121111121212221122221111212121121221211221111211221112211222222122211111111111111111111", "positions_angstrom": [[9.307, 8.054, 11.295], [2.045, 7.557, 10.783], [4.484, 7.996, 9.496], [1.107, 7.071, 9.529], [8.864, 7.868, 6.193], [3.322, 8.378, 15.882], [10.116, 7.404, 10.028], [5.533, 2.681, 6.531], [7.373, 4.471, 5.891], [2.384, 2.802, 8.746], [4.595, 7.765, 11.103], [9.336, 4.149, 10.097], [4.805, 4.748, 11.58], [10.433, 10.126, 8.422], [3.692, 9.419, 9.375], [8.852, 1.217, 9.642], [7.898, 8.404, 10.435], [3.073, 1.503, 9.503], [7.465, 7.554, 9.098], [9.747, 3.645, 5.242], [7.304, 3.575, 8.335], [9.928, 2.061, 5.622], [5.945, 8.062, 8.851], [0.776, 4.33, 11.915], [4.35, 5.27, 8.651], [6.373, 3.944, 7.041], [9.038, 7.067, 12.549], [0.784, 9.171, 7.409], [3.167, 4.187, 8.531], [2.313, 8.539, 14.618], [9.829, 1.533, 12.562], [6.188, 0.344, 5.512], [8.029, 0.079, 7.357], [1.421, 7.861, 8.095], [0.44, 4.291, 10.398], [2.064, 2.247, 7.283], [4.922, 0.519, 7.864], [4.864, 1.628, 11.978], [10.311, 8.581, 6.272], [8.949, 4.845, 6.023], [3.718, 6.763, 8.73], [4.139, 3.889, 16.98], [3.526, 3.204, 14.482], [8.443, 4.636, 8.868], [4.278, 0.425, 9.311], [1.906, 10.106, 6.726], [2.13, 1.106, 6.15], [0.64, 3.144, 16.757], [5.07, 1.144, 6.364], [5.334, 5.141, 7.382], [3.244, 7.218, 11.841], [1.1, 5.467, 9.447], [5.219, 0.781, 10.577], [7.643, 5.967, 9.339], [7.746, 10.481, 5.752], [3.649, 1.097, 5.566], [9.071, 6.394, 5.518], [5.14, 5.004, 10.009], [4.498, 3.158, 11.648], [9.815, 1.931, 7.251], [0.899, 1.515, 5.151], [9.966, 9.507, 11.577], [9.45, 4.824, 7.58], [9.256, 0.728, 8.19], [8.181, 7.773, 7.678], [7.981, 8.925, 5.312], [3.476, 5.621, 12.009], [0.816, 2.561, 18.279], [8.751, 1.072, 5.034], [4.319, 4.27, 15.415], [6.256, 1.389, 12.755], [1.1, 2.921, 9.712], [8.537, 4.611, 19.367], [7.744, 10.129, 23.574], [4.214, 6.47, 19.887], [9.494, 7.545, 22.475], [5.991, 2.294, 22.473], [4.673, 3.64, 18.839], [5.992, 7.543, 22.476], [6.627, 3.051, 17.759], [7.636, 6.378, 19.792], [1.353, 2.065, 15.738], [7.783, 2.729, 19.534], [10.087, 9.967, 19.338], [2.49, 0.924, 23.944], [3.875, 6.928, 17.947], [0.747, 6.137, 21.996], [1.032, 7.121, 18.158], [0.743, 10.132, 23.575], [2.492, 7.544, 22.48], [0.739, 0.886, 21.991], [3.708, 5.763, 15.324], [9.583, 9.528, 16.608], [4.24, 0.881, 21.989], [0.743, 4.88, 23.577], [7.744, 3.407, 22.185], [2.49, 3.73, 24.0], [5.947, 7.452, 20.426], [7.566, 3.473, 15.913], [5.231, 9.949, 18.794], [9.572, 7.331, 20.303], [9.494, 8.981, 24.002], [9.596, 2.24, 20.358], [5.992, 0.922, 23.946], [8.469, 9.539, 18.062], [0.744, 8.662, 22.185], [5.982, 8.088, 14.533], [2.131, 10.036, 19.55], [9.49, 0.923, 23.95], [2.998, 1.344, 14.777], [9.494, 2.294, 22.474], [4.243, 10.13, 23.573], [0.734, 1.164, 19.763], [2.492, 8.984, 24.003], [5.954, 2.521, 20.309], [2.947, 8.045, 13.171], [7.744, 0.88, 21.989], [4.242, 8.656, 22.188], [2.507, 7.497, 20.417], [6.723, 9.689, 16.644], [1.2, 4.681, 16.61], [3.895, 10.89, 19.91], [0.742, 3.414, 22.182], [5.898, 0.917, 17.476], [1.223, 7.381, 15.041], [7.743, 8.656, 22.186], [9.489, 6.172, 23.946], [2.299, 6.549, 16.626], [7.728, 0.907, 18.526], [4.22, 1.679, 18.423], [5.992, 3.73, 23.999], [4.239, 6.129, 21.993], [0.807, 8.314, 19.658], [2.491, 1.982, 20.395], [7.74, 6.13, 21.991], [4.242, 3.407, 22.186], [5.99, 6.171, 23.949], [4.241, 4.878, 23.576], [9.494, 3.731, 24.002], [2.49, 2.296, 22.471], [3.221, 4.735, 19.632], [5.993, 8.981, 24.0], [7.743, 4.878, 23.574], [2.492, 6.173, 23.956], [10.699, 5.449, 13.824], [0.649, 4.82, 19.726], [6.073, 5.223, 12.405], [3.598, 0.967, 12.772], [1.246, 0.708, 11.341], [9.885, 11.115, 14.969], [8.304, 0.662, 11.659], [7.625, 7.693, 18.293], [7.234, 1.561, 15.596], [7.156, 6.237, 13.918], [6.89, 6.202, 16.131], [9.543, 3.055, 16.411], [5.89, 4.16, 14.994], [5.645, 7.678, 16.783], [1.816, 10.086, 14.418], [6.275, 10.27, 14.453], [8.466, 4.678, 14.468], [8.053, 10.012, 13.542], [5.86, 5.265, 19.256], [4.569, 11.234, 15.77]]}, "run_times": ["melt and quench of 2 cells with the learned potential PET-MAD, 64 runs (164 atoms): 2,319 to 6,924 s each on 4 vCPUs (AMD EPYC, Intel Xeon).", "r²SCAN relaxation, 128 runs (164 atoms): 512 to 8,379 s each on 16 vCPUs (AMD EPYC, Intel Xeon).", "HSE06 single point, 4 runs (164 atoms): 915 to 1,430 s each on 16 vCPUs (Intel Xeon)."]}